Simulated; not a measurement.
{"formula": "BaMn2P2", "space_group": "I4/mmm", "property": "sound speeds, the Debye temperature, and rough estimates of the thermal conductivity", "method": {"name": "Christoffel's equation for sound, starting from the crystal as relaxed in r²SCAN+D4", "program": "dft", "run_in": "r²SCAN+D4", "by_quantity": ["Debye temperature, longitudinal speed of sound, transverse speed of sound: r²SCAN+D4, from the elastic constants"], "in_general": "The elastic constants, from strained cells in the ground state's own method, give the speeds and the Debye temperature. Cahill's model gives the conductivity of a glass, and Slack's formula a rough one for the crystal, with no scattering calculated and the anharmonicity guessed from Poisson's ratio. In our test on 51 measured crystals, with r²SCAN's elastic constants, Slack's was typically off by a factor of 2.6, either way. The ground state's own program gives the stresses. Our own scripts fit the elastic constants to them, and apply the published formulas."}, "values": {"longitudinal_sound_speed_of_a_polycrystal_in_km/s": 4.67, "shear_sound_speed_of_a_polycrystal_in_km/s": 2.78, "Debye_mean_of_the_sound_speeds_in_km/s": 3.05, "highest_sound_speed_in_any_direction_in_km/s": 5.11, "lowest_sound_speed_in_any_direction_in_km/s": 2.5, "acoustic_impedance_of_a_polycrystal_in_MRayl": 22.8, "Debye_temperature_from_the_elastic_constants_in_K": 329, "least_lattice_thermal_conductivity_at_300_K_by_Cahill's_model_in_W/(m_K)": 0.69, "lattice_thermal_conductivity_at_300_K_by_Slack's_formula_in_W/(m_K)": 11.7}, "structure": {"cell": {"a": 4.02, "c": 13.009}, "sites": [["Ba", "2a", 0, 0, 0], ["Mn", "4d", 0, 0.5, 0.25], ["P", "4e", 0, 0, 0.3549]], "relaxed_in": "r²SCAN+D4", "starting_structure": "a measured one from the Crystallography Open Database"}, "notes_on_the_results": {"notes": ["Sound, from the elastic constants by the DFT code's r²SCAN+D4: in a polycrystal 4.67 km/s lengthwise and 2.78 in shear, from a bulk modulus of 56.2 GPa, a shear modulus of 37.7 GPa and a density of 4.88 g/cm³. Its acoustic impedance is 22.8 MRayl.", "The three waves' speeds in km/s are 5.11, 2.96 and 2.50 along a; 4.36, 2.50 and 2.50 along c. Over all directions they range from 2.50 to 5.11.", "Debye temperature: 329 K, from a mean speed of 3.05 km/s, which is over the single crystal's directions and weights the slowest waves most.", "Cahill's model gives 0.69 W/(m K) at 300 K for the conductivity that its lattice would have as a glass, which is roughly the least that it could have.", "Slack's formula gives 12 W/(m K) at 300 K, for 5 atoms in the primitive cell and a Grüneisen parameter of 1.39, which is only guessed from Poisson's ratio, 0.23. No scattering of phonons was calculated.", "A scan of these strained cells with the program dftd4 found no sharp step in D4."]}, "run_times": {"this_calculation": ["r²SCAN+D4 relaxation in a fixed cell for the elastic constants, 5 runs (5 atoms, 17×17×17 k-mesh, spin-polarised): from 47 s (2 steps) to 5.5 min (5 steps) on 16 vCPUs (AMD EPYC), summing to 14 min.", "dftd4, D4 dispersion coefficients under strain (5 atoms): 1 s on 4 vCPUs (AMD EPYC).", "Together these used 3.8 vCPU-hours."]}}